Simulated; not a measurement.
{"formula": "La3YO6", "space_group": "Ia-3", "property": "point defect", "of": {"defect": "Ni on Y's site"}, "method": {"name": "r²SCAN supercell at one k-point, searched from several starting structures in PBEsol, corrected for its size, and set against HSE06's band edges", "program": "VASP 6.6.1, with our DFT code for the band edges and the permittivity, and pydefect 0.10.1 for the correction", "known_error": "Twenty-nine levels of Ti to Cu, nearly all in tetrahedral semiconductors, were 0.2 eV from measured ones on average, but both in gaps of over 3.5 eV were 0.8 too high; formation energies were 0.5 eV off for Schottky and Frenkel pairs, nearly all in halides, and a like calculation of neutral oxygen vacancies was 0.8 eV off."}, "notes": ["The remaining notes are on the crystal's structure and ground state.", "The gap in r²SCAN is typically 20 to 30% too narrow, by our tests."], "caution": "Some of these results are doubtful; see the notes after them.", "values": {"stable_charges": null, "transition_levels": null, "formation_energy_with_fermi_level_at_valence_band_top_eV": null, "formation_energy_with_fermi_level_in_mid_gap_eV": null}, "structure": {"cell": {"a": 11.192}, "sites": [["La", "24d", 0.2815, 0, 0.25], ["Y", "8a", 0, 0, 0], ["O", "48e", 0.0954, 0.1343, 0.6266]], "relaxed_in": "r²SCAN", "starting_structure": "an ordered model of a disordered alloy, made by putting other elements into a structure from the Materials Project or the Crystallography Open Database and relaxing it with the learned potential PET-OMat"}, "ground_state": {"method": "r²SCAN", "program": "our DFT code", "energy_above_hull_meV_per_atom": 23, "magnetic_order": "none"}, "notes_on_the_results": {"notes": ["Charges from +3 to −3 were calculated, in a supercell of 80 atoms whose images lie 11.2 Å apart. There, at one mean-value k-point, away from Γ, VASP relaxed 39 defect structures with PBEsol, and then, with r²SCAN, the best at each charge that the defect held. A relaxation stops, often at its first step in the second functional, once it is predicted to gain under 4 meV more in the first or 8 meV in the second, and that gain is counted. One that runs out of steps may have up to 50 meV left. The size correction (after Kumagai and Oba) uses a static permittivity of 16.4.", "The band edges are HSE06's, by our DFT code, 4.5 eV apart. Aligned by the mean electrostatic potential, HSE06's valence-band top lies 0.69 eV below r²SCAN's, and its conduction-band bottom 0.33 eV above r²SCAN's, whose gap is 3.50 eV with the supercell's settings. Unless it is said below, a deep level stays put while those edges move, so its depth changes by that edge's shift.", "The defect's levels aren't settled, since at a charge of +2, −2 and −3 a run didn't finish or didn't settle.", "The study goes on without counting those runs of the defect, so none of the numbers below is settled. As the Fermi level rises through the gap, the defect's charge goes from +3 to +2, then +1, then −1, then −2, then −3. (+3/+2) lies 0.58 eV above the valence-band top and 3.95 eV below the conduction-band bottom. (+2/+1) lies 0.71 eV above the valence-band top and 3.81 eV below the conduction-band bottom. (+1/−1) lies 1.24 eV above the valence-band top and 3.29 eV below the conduction-band bottom. It takes more than one electron at once, but there the charge 0 lies 0.02 eV higher, so near that a negative U isn't shown. (−1/−2) lies 3.37 eV above the valence-band top and 1.16 eV below the conduction-band bottom. (−2/−3) lies 4.01 eV above the valence-band top and 0.51 eV below the conduction-band bottom.", "At a charge of −1, with two unpaired electrons and 82% of the atoms' spin on one Ni, it has 3 O at 1.86 to 1.94 Å, where Y had 6 O at 2.33 Å (of which 3 O are now 3.52 Å away), and lies 0.9 Å off the site. At a charge of −2, with one unpaired electron and 91% of the atoms' spin on one Ni, it has 3 O at 1.90 to 2.02 Å, where Y had 6 O at 2.33 Å (of which 3 O are now 3.85 to 3.92 Å away), and lies 1.3 Å off the site, and 3 O atoms have moved 0.7 Å away from the defect's site. At a charge of +1, it has 6 O at 2.02 Å, where Y had 6 O at 2.33 Å. At a charge of −3, it has 2 O at 1.85 to 1.88 Å, where Y had 6 O at 2.33 Å (of which 4 O are now 3.08 to 4.09 Å away), and lies 1.5 Å off the site, and 4 O atoms have moved 0.7 to 0.9 Å away from the defect's site. At a charge of +2, with one unpaired electron and 82% of the atoms' spin on one Ni, it has 5 O at 1.86 to 2.10 Å, where Y had 6 O at 2.33 Å (of which 1 O is now 3.40 Å away), and lies 0.5 Å off the site, and one O atom has moved 1.0 Å towards the defect's site, and two O have formed a bond of 1.49 Å.", "Formation energy, not settled: 2.04 eV with the Fermi level in mid-gap (0.54 eV at the valence-band top and −1.89 eV at the conduction-band bottom), under the conditions of growth that favour the defect most, with chemical potentials, counted from the elements at 0 K, of −1.58 eV for Ni and −8.03 eV for Y, in equilibrium with solid La₂O₃ from the Materials Project, solid Y₂O₃ from the Materials Project and solid LaNiO₃ from the Materials Project. Where the energy is below zero, the defect would form until it had moved the Fermi level. These energies put the crystal 23 meV per atom above its competing phases of other formulas, which is within the functional's error, so it is taken as level with them, which narrows the chemical potentials' range or fixes them.", "At a charge of +1 the defect can capture an electron from the conduction-band bottom, which frees 3.27 eV. Its luminescence isn't settled, since its levels aren't, so these numbers are only for information. The atoms then move, by 11.6 amu^½ Å in mass-weighted distance, and give 1.31 eV to phonons, so the emission peaks at 1.96 eV. Of that relaxation, 0.31 eV is the correction for the cell's size, mostly for the ions' polarisation beyond it. The motion and its forces are only those within the cell. By the forces that set off that motion, the phonons' mean energy is 49 meV, and so the Huang–Rhys factor is 27. That makes the band 0.60 eV wide at half its height in the cold, and 0.69 eV at 300 K. The two states' parabolas cross 0.74 eV up, which is the classical barrier to capture without light. Any error in HSE06's gap passes into these energies. This capture is at the level (+1/0), 1.25 eV above the valence-band top and 3.27 eV below the conduction-band bottom. That isn't among the levels above, since the state at a charge of 0 misses being stable by 0.02 eV where it comes nearest. In that state, with one unpaired electron and 84% of the atoms' spin on one Ni, it has 3 O at 1.78 Å, where Y had 6 O at 2.33 Å (of which 3 O are now 3.45 to 3.53 Å away), and lies 0.9 Å off the site.", "At a charge of +2, −2 and −3 at least one starting structure didn't settle, or rearranged the whole cell, and is left out. Where Ni has a partly filled d or f shell, its levels are less sure, since r²SCAN misplaces such a shell. The spin isn't settled, since with four unpaired electrons the charge of +1 lies only about 0.14 eV higher than with none. Much of the conduction-band bottom lies on La, whose 4f levels r²SCAN misplaces, so the defect's levels are less sure than usual.", "No charge more positive than +3 was calculated, though it may reach one, so a level may be missing, and the formation energy too high. Only the nearest neighbours are listed, so longer bonds may be left out.", "The remaining notes are on the crystal's structure and ground state.", "Another structure of this formula, one built by analogy in space group R-3, lies 20 meV per atom below the crystal."]}, "run_times": {"this_property": ["Our DFT code, r²SCAN single point (40 atoms, 3×3×3 k-mesh): 16 s on 4 vCPUs (AMD EPYC).", "Our DFT code, HSE06 single point with band energies (40 atoms, 2×2×2 k-mesh, bands at 1 k-point): 2.9 min on 16 vCPUs (AMD EPYC).", "Our DFT code, r²SCAN single point with band energies (40 atoms, 3×3×3 k-mesh, bands at 4 k-points): 8 s on 16 vCPUs (AMD EPYC).", "Our DFT code, r²SCAN DFPT Γ-point phonons, permittivity and Born charges with their ground state (40 atoms, 3×3×3 k-mesh, further k-points of its own for the field's response): 2.1 min on 16 vCPUs (AMD EPYC).", "pydefect, finite-size charge corrections, 39 runs: 2 to 6 s each on 4 vCPUs (AMD EPYC), summing to 1.7 min.", "Its runs, timed or not, include those on the perfect crystal, and any on an element, but not those behind its hull of competing phases."]}}